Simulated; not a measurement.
{"formula": "Mo3Ga", "space_group": "Pm-3n", "property": "relaxed structure and ground state", "method": {"name": "vdW-DF-cx", "program": "VASP 6.6.1", "in_general": "The crystal is relaxed with density functional theory in VASP, a plane-wave PAW code, using vdW-DF-cx, a nonlocal van der Waals functional, with spin. DFT starts from a learned potential's guess (PET-MAD or PET-OMat) where that lies near the starting structure, and from the starting structure too where the guess goes far. A few collinear magnetic orders are tried wherever a moment survives, and the relaxation keeps the starting symmetry unless such an order lowers it. All this is at 0 K, for perfectly ordered crystals, without zero-point energy, spin–orbit coupling or a Hubbard U. VASP gives the energies, forces and stresses, and our own optimiser moves the atoms and the cell, with the stress corrected for the finite cutoff."}, "structure": {"cell": {"a": 4.922}, "sites": [["Mo", "6c", 0.25, 0, 0.5], ["Ga", "2a", 0, 0, 0]], "relaxed_in": "vdW-DF-cx", "starting_structure": "a measured one from the Crystallography Open Database", "before_relaxation": {"space_group": "Pm-3n", "cell": {"a": 4.945}, "sites": [["Mo", "6c", 0.25, 0, 0.5], ["Ga", "2a", 0, 0, 0]]}}, "values": {"volume_Å3_per_atom": 14.9, "density_g_per_cm3": 9.96, "formation_energy_eV_per_atom": -0.177, "band_gap_eV": 0.0, "magnetic_order": "none"}, "measured": ["Measured at 300 K: a = 4.945 Å (Routledge et al., Chemistry of Materials, 2021; COD 4003990). The relaxed volume is 1.4% smaller."], "notes_on_the_results": {"notes": ["Relaxed Mo₃Ga: space group Pm-3n, 8 atoms in the primitive cell, 14.90 Å³ per atom, 9.96 g/cm³", "Neighbours: Mo has 10 Mo (2 at 2.46 and 8 at 3.01 Å) and 4 Ga at 2.75 Å. Ga has 12 Mo at 2.75 Å [icosahedron].", "Formation energy: −0.177 eV per atom, from bcc Mo (space group Im-3m) and α-Ga (space group Cmce).", "Magnetism: no moments. No lower state came from starting with parallel spins.", "Band gap (vdW-DF-cx): none, so it is a metal. The density of states at the Fermi level, averaged over about 0.1 eV, is 0.46 per eV per atom."]}, "run_times": {"this_calculation": ["VASP, vdW-DF-cx single point, 4 runs (8 atoms): from 36 s (256 k-points, light settings) to 71 s (256 k-points, spin-polarised, light settings) on 16 vCPUs (AMD EPYC), summing to 3.6 min.", "The learned potential PET-OMat, finite-difference Hessian to precondition DFT's relaxation (8 atoms): 8 s on 4 vCPUs (AMD EPYC).", "VASP, vdW-DF-cx relaxation (8 atoms, 256 k-points, 3 steps): 94 s on 16 vCPUs (AMD EPYC).", "VASP, vdW-DF-cx single point with band energies (8 atoms, 500 k-points, bands at 72 k-points): 84 s on 16 vCPUs (AMD EPYC).", "Together these used 1.8 vCPU-hours."]}}